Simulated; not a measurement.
{"material": "amorphous Ta₄₇Lu₂₇Hf₂₆ oxide", "nominal_atomic_percent": {"Hf": 8.39, "Lu": 8.71, "O": 67.74, "Ta": 15.16}, "how_its_cells_were_made": "The learned potential PET-MAD-S 1.6 cooled 6 melts of about 100 atoms (starting temperature 4400 to 4500 K) at 98 to 99 K/ps, with its pressure corrected to DFT's, to 45% of their starting temperature, and then to 300 K in a few ps. VASP, in r²SCAN+rVV10 without spin, then relaxed each glass's atoms and volume at 0 K. Springs kept the hot anions from pairing. So fast a quench leaves more disorder than a real glass has, and the composition may really crystallise or unmix.", "cell": "Number 4 of 6. One cell's values scatter about the glass's.", "atoms_in_the_cell": {"Hf": 9, "Lu": 9, "O": 69, "Ta": 15}, "structure": {"method": "A learned potential's quench, last relaxed in r²SCAN+rVV10 by our DFT code.", "cubic_cell_side_angstrom": 10.997, "positions_angstrom": {"Hf": [[5.62, 6.75, 6.63], [8.22, 10.74, 2.08], [6.76, 5.87, 2.95], [6.01, 8.07, 10.92], [4.83, 9.7, 7.83], [5.91, 8.76, 4.26], [3.81, 1.4, 9.46], [0.97, 2.46, 5.02], [0.93, 2.53, 9.26]], "Lu": [[7.19, 1.03, 9.41], [8.19, 9.22, 7.65], [9.22, 2.26, 7.25], [1.61, 10.6, 7.55], [3.27, 5.71, 8.89], [3.42, 6.51, 3.16], [0.2, 5.73, 3.46], [2.9, 8.57, 10.47], [2.31, 3.11, 1.66]], "O": [[6.37, 5.14, 9.16], [0.75, 4.48, 5.24], [4.74, 9.41, 0.66], [2.36, 2.17, 10.62], [0.89, 9.83, 3.62], [1.91, 6.28, 7.0], [4.7, 1.17, 0.34], [10.06, 6.48, 5.23], [8.57, 1.91, 1.86], [4.4, 7.02, 10.37], [0.9, 9.04, 6.01], [2.36, 1.58, 8.07], [7.35, 2.81, 8.17], [5.42, 2.59, 6.12], [8.43, 0.36, 7.86], [10.54, 6.46, 8.07], [6.73, 4.96, 6.49], [6.13, 9.07, 6.36], [2.05, 5.02, 2.58], [0.31, 0.65, 5.94], [1.66, 6.76, 10.14], [4.11, 7.67, 7.82], [4.45, 3.3, 8.97], [0.81, 9.31, 10.9], [4.5, 3.69, 1.23], [6.38, 9.0, 9.17], [8.62, 6.57, 2.65], [7.45, 9.5, 3.43], [9.84, 2.55, 9.61], [9.23, 9.3, 5.84], [9.87, 3.98, 2.46], [0.57, 3.69, 0.36], [9.82, 7.01, 10.79], [9.79, 9.12, 9.2], [7.02, 4.12, 1.84], [7.74, 7.11, 7.25], [10.8, 1.14, 0.57], [3.36, 10.31, 9.22], [0.21, 0.46, 9.01], [4.53, 10.01, 3.52], [1.44, 4.44, 8.66], [6.87, 6.9, 4.83], [3.33, 9.73, 6.47], [4.43, 5.18, 7.17], [6.76, 2.7, 10.82], [5.45, 7.37, 2.69], [1.03, 2.24, 3.15], [9.48, 2.5, 4.98], [7.99, 4.71, 4.31], [10.0, 9.65, 1.46], [2.96, 2.76, 5.06], [8.91, 4.5, 10.83], [6.86, 6.33, 0.68], [6.53, 2.49, 3.58], [1.46, 8.63, 8.44], [8.49, 0.06, 10.84], [1.85, 7.14, 4.45], [0.27, 2.94, 7.2], [4.25, 7.42, 5.18], [0.0, 7.55, 2.24], [2.45, 10.66, 1.54], [4.2, 1.78, 2.86], [4.93, 4.77, 3.9], [2.56, 8.01, 1.72], [6.32, 0.47, 1.92], [9.48, 0.1, 3.67], [9.37, 4.55, 6.94], [7.69, 8.83, 0.95], [5.42, 0.59, 8.36]], "Ta": [[8.53, 3.07, 3.5], [0.38, 4.95, 7.08], [4.31, 10.84, 1.87], [9.93, 2.92, 0.57], [4.7, 2.97, 4.44], [9.23, 7.75, 1.35], [0.15, 7.6, 9.37], [5.83, 2.46, 1.57], [7.12, 4.64, 10.78], [5.78, 3.74, 7.66], [10.32, 10.64, 10.46], [1.12, 9.18, 1.92], [2.43, 7.89, 6.1], [10.54, 10.22, 4.95], [8.46, 5.93, 5.94]]}}, "density": {"method": "The volume that VASP's r²SCAN+rVV10 gave after the learned potential's quench.", "known_error": "It was 4% from the measured density (root mean square) in 45 oxide glasses and dense films.", "g_per_cm3": 8.74}, "thermal_conductivity": {"method": "Calculated by the harmonic theory of Allen and Feldman, in r²SCAN+rVV10 without spin, by our plane-wave PAW DFT code. That relaxed the cell's atoms again at its volume, to 0.003 eV/Å, and found its force constants by perturbation theory, at 500 eV and Γ. They were interpolated to 4×4×4 wavevectors, with the long-ranged forces of the Born charges. A mode's diffusivity sums its couplings to the others by the heat flux, and we gave that sum's delta function a Gaussian's standard deviation of 1.1 meV, which is four spacings of the lower half of the modes. The modes have Bose–Einstein statistics, and the structure is frozen at every temperature. Anharmonicity, the long free paths of sound waves, any electrons' heat and a film's interfaces are left out.", "known_error": "It usually reads low, and it failed its check on films. For about 55 bulk oxide glasses at room temperature, it gave a median 0.8 of the measured value, and 0.65 to 1.1 for eight in ten. About a quarter of those were measured as diffusivities, which we multiplied by our own heat capacities. For 19 oxide and nitride films the median was 0.8 too, but that range was 0.5 to 1.6, and it predicted the changes between one laboratory's films no better than assuming none. In–Zn and In–Ga–Zn oxides read 0.45 to 0.75, and no oxide of Hf or Zr could be checked. Other temperatures are nearly unchecked, and the cold values can be much lower still, as Si₃N₄'s was at 100 K.", "at_300_k_w_per_m_k": 0.736, "along_x_y_and_z_at_300_k_w_per_m_k": [0.778, 0.735, 0.696], "by_temperature_w_per_m_k": {"100 K": 0.373, "150 K": 0.502, "200 K": 0.604, "250 K": 0.68, "300 K": 0.736, "400 K": 0.809, "500 K": 0.85, "600 K": 0.876}}, "dielectric_response": {"method": "Perturbation theory in r²SCAN+rVV10 by our DFT code, on a shifted 2×2×2 mesh, with the ions' part from the harmonic modes at Γ. One soft mode can dominate that part in a cell.", "known_error": "These weren't themselves checked against measurements. In 356 oxide cells both constants were a median 2% above those of a method in VASP, whose static constant erred by about 25% against measured oxides. That one was 1.6 to 1.8 times too high for five of nine films with much La or Zr, and only 0.4 to 0.6 of the four highest measured constants, those of Nb₂O₅, SrTa₂O₆, LaLuO₃ and a bismuth borate.", "electronic_dielectric_constant": 4.27, "static_dielectric_constant": 19.5, "mean_born_charges_e": {"Hf": 5.07, "Lu": 3.95, "O": -2.43, "Ta": 5.78}}, "run_times": ["r²SCAN+rVV10 relaxation, perturbation theory with a field and Allen–Feldman sums in our DFT code (102 atoms): 832 s on 16 vCPUs (AMD EPYC)."]}